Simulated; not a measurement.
{"formula": "EuCrF6", "space_group": "Fm-3m", "property": "orbital make-up of the electronic states", "method": {"name": "r²SCAN+U (U = 1 eV on Cr), with Löwdin's projections of the states", "program": "our DFT code", "known_error": "In our tests on eleven compounds of Cr to Ni, VASP's U, which acts on other orbitals than our DFT code's, gave the d states 1 to 9 points more of the valence edge, in one made the lowest empty state another band's, and moved the d states' centre up by up to 0.4 eV and the anion's p down by up to 0.6 in the five where those were compared, while another choice of orbitals often changes a share by 10 to 60% of itself."}, "notes": ["Our DFT code projects the states on free atoms' orbitals, made orthogonal by Löwdin's method, and our own script averages over energy, so counts and shares are approximate.", "A shell's centre is the mean energy of the middle 80% of its filled states, over all its element's atoms, and its marks are the means around their 10% and 90% points. Its count includes its share of the bonds, so a formally empty shell has one too.", "What a shell has below the lowest energy that is counted, as in the 2s bands of N, O and F, is left out, so its count can be short.", "Energies are from the valence-band top, and states are counted down to −12 eV. A shell may have gaps between its marks, so its centre is a mean and needn't be a level. Weight in a distant band can pull a mark far out, and the centre too.", "The U lowers the filled states of the shell that it acts on and raises the empty ones, so these figures depend on its size.", "The shares of the highest filled and the lowest empty state are means over any states that are degenerate with them. Those within 0.3 eV can differ, since a flatter band nearby can outweigh that state.", "The rest of the states lies in shells that aren't named, such as most elements' outer s, or in no orbital, as between the atoms. Most metals' empty p shells aren't projected on, so their neighbours' counts and shares take in part of that weight.", "The d shell of Eu is wide enough to take in part of the neighbours' states, so its weight in the filled states can be too high.", "These states are calculated without spin–orbit coupling, which would split Eu 4f.", "The remaining notes are on the crystal's structure and ground state.", "r²SCAN puts Eu's filled 4f levels too high, which narrows the gap of a compound of divalent Eu or closes it, and its volume can be 5% too small. It also binds trivalent Eu too weakly, by about 0.6 eV for each Eu atom beyond its usual error, in our test against measurement.", "Beside the open 4f shell of trivalent Ce, Eu or Yb, the gap in r²SCAN+U usually opens at the 4f levels, and was 4 to 8 times too narrow in our tests on five oxides.", "r²SCAN+U can choose the wrong magnetic order, or give one to a crystal that really has none."], "caution": "The crystal's structure or ground state is in some doubt; see the notes after the results.", "structure": {"cell": {"a": 8.274}, "sites": [["Eu", "4a", 0, 0, 0], ["Cr", "4b", 0.5, 0.5, 0.5], ["F", "24e", 0.27, 0, 0]], "relaxed_in": "r²SCAN+U (U = 1 eV on Cr)", "starting_structure": "a calculated one, made by putting other elements into a structure from the Materials Project or the Crystallography Open Database and relaxing it with the learned potential PET-OMat"}, "values": {"filled_shells": {"Eu 5d": {"electrons_per_atom": 0.9, "centre_eV": -3.93, "lower_mark_eV": -5.3, "upper_mark_eV": -2.2}, "Eu 4f": {"electrons_per_atom": 6.1, "centre_eV": -1.12, "lower_mark_eV": -2.2, "upper_mark_eV": -0.6}, "Cr 3d": {"electrons_per_atom": 3.8, "centre_eV": -2.06, "lower_mark_eV": -4.9, "upper_mark_eV": 0.0}, "F 2p": {"electrons_per_atom": 5.6, "centre_eV": -3.5, "lower_mark_eV": -5.0, "upper_mark_eV": -2.3}}, "shares_within_0.3_eV_of_the_valence_band_top_percent": {"Cr 3d": 65, "F 2p": 26, "Eu 4f": 5, "Eu 5d": 2, "the rest": 3}, "shares_within_0.3_eV_of_the_conduction_band_bottom_percent": {"Eu 4f": 88, "F 2p": 6, "Cr 3d": 4, "the rest": 2}, "shares_of_the_highest_filled_state_percent": {"Cr 3d": 67, "F 2p": 30, "the rest": 3}, "shares_of_the_lowest_empty_state_percent": {"Eu 4f": 85, "Cr 3d": 7, "F 2p": 6, "the rest": 2}, "other_spins_edge_below_the_valence_band_top_eV": 2.2, "other_spins_edge_above_the_conduction_band_bottom_eV": 3.82, "top_and_bottom_have_opposite_spins": false}, "ground_state": {"method": "r²SCAN+U", "program": "our DFT code", "energy_above_hull_meV_per_atom": 59, "magnetic_order": "ferromagnetic", "kind_of_order_is_decided_in_this_method": false}, "notes_on_the_results": {"notes": ["The remaining notes are on the crystal's structure and ground state.", "Another structure of this formula, one built by analogy in space group R-3, lies 10 meV per atom below the crystal.", "Its Eu has a moment of about 6 μB, which marks it as trivalent, or nearly so. The real trivalent ion has no moment in its ground state, since its orbital moment, which is left out here, cancels its spin. r²SCAN+U also puts its one empty majority-spin 4f level at or just above the Fermi level, which closes any real gap or makes it far too narrow.", "The magnetic order is undecided, since the lowest states are too close to rank with confidence.", "A distortion to a lower symmetry strains the crystal by up to 0.9%, which is averaged out in the structure that is given.", "The electrons with a U may settle in several states, and this is the lowest that a search found in this cell."]}, "run_times": {"this_property": ["Our DFT code, r²SCAN+U single point with density of states (8 atoms, 6×6×6 k-mesh, 12×12×12 k-mesh for the density of states, spin-polarised): 33 s on 16 vCPUs (Intel Xeon)."]}}